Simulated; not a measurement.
{"formula": "BaMg2Si2", "space_group": "I4/mmm", "property": "plasma frequency and Fermi velocity", "method": {"name": "r²SCAN", "program": "The DFT code and BoltzTraP2 26.3.1", "known_error": "In our tests on 28 metals, its plasma frequencies missed the measured ones by 13% in the median and were mostly too high, most of all in the magnets Fe and FeSn, at 1.7 and 2.6 times the measured."}, "notes": ["BoltzTraP2 interpolated the bands from 990 irreducible k-points. The sums over the Fermi surface are at 300 K, without spin–orbit coupling. The plasma frequency is Drude's, unscreened. All electrons are taken to have one mean free path λ, which isn't calculated. Correlations that make electrons heavier are left out."], "caution": "The crystal's structure or ground state is in some doubt; see the notes after the results.", "values": {"plasma_frequency_eV": 1.96, "rms_fermi_velocity_1e5_m_per_s": 4.86, "resistivity_times_mean_free_path_1e-16_ohm_m2": 64.7, "lowest_plasma_frequency_eV": 1.67, "highest_plasma_frequency_eV": 2.09, "resistivity_times_mean_free_path_along_best_axis_1e-16_ohm_m2": 59.8, "resistivity_times_mean_free_path_along_worst_axis_1e-16_ohm_m2": 77.4}, "structure": {"cell": {"a": 4.652, "c": 11.029}, "sites": [["Ba", "2a", 0, 0, 0], ["Mg", "4d", 0, 0.5, 0.25], ["Si", "4e", 0, 0, 0.3878]], "relaxed_in": "r²SCAN", "starting_structure": "a measured one from the Crystallography Open Database"}, "ground_state": {"method": "r²SCAN", "program": "dft", "energy_above_hull_meV_per_atom": 0, "magnetic_order": "none"}, "notes_on_the_results": {"notes": ["The plasma frequency is 2.09 eV in the ab plane and 1.67 along c, with a root mean square of 1.96.", "The resistivity times λ is 59.8 × 10⁻¹⁶ Ω m² in the ab plane and 77.4 along c, with a harmonic mean of 64.7.", "The remaining notes are on the crystal's structure and ground state.", "Learned potentials relaxed some other structures of this formula and put them higher, and DFT didn't calculate them, so one may still be lower."]}, "run_times": {"this_property": ["r²SCAN single point with band energies, 5 runs (5 atoms, 400 k-points): from 4 s (bands at 66 k-points) to 15 s (bands at 320 k-points) on 4 vCPUs, summing to 49 s.", "r²SCAN single point with band energies, 2 runs (5 atoms, 400 k-points): 9 s (bands at 399 k-points) and 17 s (bands at 990 k-points) on 16 vCPUs (Intel Xeon).", "BoltzTraP2, band interpolation and Boltzmann transport, 4 runs (5 atoms, 4 bands): from 4 s (399 irreducible k-points) to 8 s (990 irreducible k-points) on 4 vCPUs (AMD EPYC), summing to 22 s.", "Together these used 12 vCPU-minutes."]}}